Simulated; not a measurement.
{"formula": "Sc6P5", "space_group": "C2/m", "property": "optical response and colour of a metal", "method": {"name": "r²SCAN", "program": "dft", "known_error": "In our tests on 21 metals, its reflectance near 633 nm missed the measured one by 4 percentage points in the median, but by 19 to 28 in copper, TiN and AuAl₂, and in an earlier test by 38 in VN."}, "notes": ["The spectrum is that of independent particles, without local fields or spin–orbit coupling. The free electrons' damping isn't calculated, but taken as 0.1 eV. The transitions between bands are smeared by 0.1 eV, and their lifetimes, which would smooth peaks and dips, are left out.", "A reflectance is a flat surface's at normal incidence, and the colour is that of its mirror reflection in daylight. They and ε are means over polarisations. The film is free-standing and has that mean ε, and the sunlight is AM1.5G. The sphere is far smaller than the wavelength, and a value for a range is a mean over photon energy.", "The lowest plasmon is taken as the first energy at which ε₁ rises through zero with an ε₂ under 2, or under 5 if that zero is sharp. The strongest peak of energy loss can lie far higher. Over 8 eV ε₁ often grazes zero, so the plasmon can be many eV wide, and another zero could have counted. Its energy hasn't been tested against measurement."], "values": {"unscreened_plasma_energy_of_free_electrons_eV": 2.55, "least_unscreened_plasma_energy_over_polarisations_eV": 2.46, "polarisation_of_plasmon_and_onset": "none, as they are those of the mean ε", "lowest_plasmon_eV": 17.1, "interband_onset_eV": null, "reflectance_percent": {"450 nm": 43, "550 nm": 43, "633 nm": 42, "650 nm": 41}, "permittivity_at_633_nm": {"ε1": 12, "ε2": 13}, "interband_ε2": {"0.5 eV": 23, "0.75 eV": 16, "1 eV": 11, "1.25 eV": 6.7, "1.5 eV": 6.5, "2 eV": 14, "3 eV": 11, "5 eV": 8.1}, "colour_CIELAB": {"L*": 71, "a*": 0, "b*": 0, "C*": 1}, "sunlight_absorbed_by_an_opaque_piece_percent": 60, "daylight_through_a_10_nm_film_percent": 30, "width_of_hyperbolic_range_eV": 0.0, "absorption_of_a_small_sphere_in_water_um2_per_um3": {"400 to 700 nm": 13, "700 to 1350 nm": 6.2}, "mean_interband_ε2_from_800_to_2500_nm": 12}, "structure": {"cell": {"a": 6.472, "b": 11.185, "c": 6.472, "beta": 109.42}, "sites": [["Sc", "4i", 0.2421, 0, 0.7559], ["Sc", "8j", 0.2436, 0.1714, 0.2462], ["P", "2a", 0, 0, 0], ["P", "4g", 0, 0.3355, 0], ["P", "4h", 0, 0.167, 0.5]], "relaxed_in": "r²SCAN", "starting_structure": "a calculated one from the Alexandria database"}, "ground_state": {"method": "r²SCAN", "program": "dft", "energy_above_hull_meV_per_atom": 24, "magnetic_order": "none"}, "notes_on_the_results": {"notes": ["The free electrons' plasma energy is 2.55 eV (2.6 at 9° from a, 2.6 along b and 2.5 nearly perpendicular to the ab plane). The mean ε₁ first rises through zero at 0.77 eV, but with an ε₂ of 17 that is too damped to count as a plasmon. The lowest zero that is sharp, or has little loss, is the plasmon at 17.10 eV.", "Up to 8 eV, the mean ε₂ of the transitions between bands has a local peak of 14 at 2.2 eV. It is already over 1 at 0.3 eV, the lowest energy that is looked at, so no onset is given. A clear window, in which it stays under 1 just above the plasmon, is looked for only where the plasmon lies under 5 eV.", "At 633 nm, depending on the polarisation, the reflectance runs from 40 to 43%, a contrast of 4 points by the unrounded values.", "Between 0.5 and 5 eV, a small sphere of it in water absorbs with its most prominent peak at 1.08 eV, where its cross-section for each volume is 9.0 μm² per μm³ and ε is 1.5 + 7.6i for the polarisation that absorbs most. By 5 eV that cross-section has risen further, to 50. The sphere's plasmon needs ε₁ near −3.5 and a small ε₂.", "From 0.68 eV to 1.02 eV, ε₁ is negative for one polarisation and positive for another, and that is the widest of several such stretches. But to count as hyperbolic it has to be larger in size than ε₂ in both, and no such range is 0.05 eV wide. Within that stretch it comes nearest at 0.76 eV, where ε is −2.1 + 17i at 24° from a and 2.4 + 18i at 43° from c."]}, "run_times": {"this_property": ["r²SCAN single point with independent-particle optics (11 atoms, 256 k-points, 128-point k-mesh for the optics, 141 bands, k·p interpolation between the k-points): 26 s on 16 vCPUs (AMD EPYC)."]}}